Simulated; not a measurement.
{"material": "amorphous SiO₂/largely crystalline HfO₂ with an oxide layer of 75% Ge and 25% Sc", "family": "dipole layers between amorphous silica and largely crystalline hafnia", "design": {"dopant": "Ge", "codopant": "Sc", "share": 25}, "added_cations_1e14_per_cm2": {"Ge": 5.44, "Sc": 1.81}, "method": "Learned potentials made this structure. NEP89 quenched the two films, and PET-MAD relaxed them, and then, with every mass set to 25 u, melted the middle of the stack at 5000 K, held it at 3200 K for 4.5 ps, cooled it to 1400 K in 9 ps and then to 100 K, and relaxed it. r²SCAN at 500 eV (PAW, Γ point, dipole correction) then relaxed it for up to 12 steps, towards 0.12 eV/Å. Atoms tagged 0 stayed where the potentials put them, and those tagged 2 moved as one body. The undoped stacks' and crystalline oxides' values were calculated beforehand in the DFT code, with the same PAW files. A threshold shift is the vacuum step of a blank, which is the same stack with a layer of HfO₂, less this stack's.", "check_against_measurements": "This method missed its check: for six elements, differences between mean shifts were 0.32 V off, where 0.25 was allowed and predicting no change gives 0.44. That supports a large change's direction, and not its size. The other quantities are unchecked. No measured shift was compared for Ge. Measured with Sc alone, in other stacks: −0.05 V for a whole film of its oxide, with fixed charge taken out (Adachi et al., ECS Transactions 11(4), 157, 2007).", "limits": "There is no silicon channel, gate metal or fixed charge, and the layer was put at the interface by hand. The potentials have no explicit long-range electrostatics. PET-MAD's energies favour large dipoles more than r²SCAN's do, so it probably exaggerates differences between layers. The slab's free faces can set its gap. The melt's height is fixed by an assumed volume for each oxide, which the added thickness mostly repeats.", "note": "This is one small glass. Its step scatters from glass to glass by 0.6 to 1.2 V, depending on the layer, so only the mean of many is a prediction. A state's shares are as the DFT code divides it among the atoms, and another division would give other shares.", "zero_of_the_shifts": "The blank only adds HfO₂ to HfO₂, which should shift nothing, yet its vacuum step lies 0.26 ± 0.05 V from that of the stack with no layer, for an unknown cause. So the zero of these shifts is unsure by about that much, and those from the blank were mostly more negative than the measured ones. This layer's mean shift is negative from the blank and positive from the stack with no layer, so the calculation doesn't show which way it moves a threshold.", "threshold_shift_of_all_cells_V": {"mean": -0.176, "standard_error": 0.079, "cells": 125, "mean_from_the_stack_with_no_layer": 0.093}, "r2SCAN": {"vacuum_step_hafnia_less_silica_eV": -1.322, "slab_gap_eV": 4.007, "highest_filled_state_shares": {"O": 0.94, "Si": 0.0, "Hf": 0.06, "Ge": 0.0, "Sc": 0.0}, "lowest_empty_state_shares": {"O": 0.52, "Si": 0.02, "Hf": 0.12, "Ge": 0.23, "Sc": 0.1}, "threshold_shift_V": 0.554, "largest_force_left_eV_per_angstrom": 0.08, "dopants": {"Ge": {"effective_coordination_number": 4.11, "oxygen_bond_angstrom": 1.776, "share_of_its_oxygens_on_Si": 0.24, "share_of_its_oxygens_on_Hf": 0.57}, "Sc": {"effective_coordination_number": 5.0, "oxygen_bond_angstrom": 2.08, "share_of_its_oxygens_on_Si": 0.27, "share_of_its_oxygens_on_Hf": 0.55}}, "Si_O_Si_bridges": 44, "oxygens_on_one_Si": 8, "O_O_bonds": 0}, "structure_from_the_learned_potentials": {"cell_angstrom": [10.5, 10.5, 29.0], "elements": "O Si Si O O Si Si O O Si O O O O O O Si Si O O O O O Si O O O O O Si O O Si Si Si O O O O O Si O Si O O Si O Si O O O O O O Si Si Si O Si O Si O O O O O Si Si Si O O O O O Hf O O O O O Hf O Hf O Hf O O O O Hf O O O O O Hf O Hf Hf O Hf O O Hf Hf O O O O Hf O O Hf O O Hf Hf O Hf Hf O Hf Hf O O O Hf O O O O Hf O Hf O O Hf Hf O O O O O O O O O O Ge Ge Sc O O O Ge Ge O O O O Sc O Ge O O O Ge", "tags": "10001001011011011111001100001111101001110010110010011001110010110010011122221221212122121122222112222121121211221221121211111121211221122211111111111111111111111111111", "positions_angstrom": [[7.137, 5.599, 15.006], [0.858, 0.258, 6.515], [0.683, 7.931, 6.167], [0.767, 7.976, 7.797], [7.973, 2.269, 15.377], [5.648, 7.048, 6.422], [1.409, 3.101, 6.58], [2.201, 6.097, 10.267], [6.904, 7.275, 5.369], [3.62, 1.003, 11.616], [3.723, 1.877, 12.971], [8.52, 2.298, 8.042], [8.699, 2.593, 18.889], [7.483, 10.104, 11.796], [2.857, 6.079, 7.887], [2.714, 10.188, 11.851], [1.274, 5.243, 11.245], [6.691, 0.978, 11.555], [10.295, 5.798, 11.03], [9.939, 9.846, 9.427], [10.346, 3.455, 6.322], [1.143, 9.414, 5.633], [2.962, 6.588, 14.81], [10.117, 9.093, 10.848], [4.306, 6.373, 5.766], [8.108, 4.556, 6.821], [7.948, 8.412, 7.454], [8.141, 2.042, 5.569], [0.007, 9.946, 12.162], [7.927, 2.821, 9.449], [7.059, 1.905, 12.817], [1.413, 3.691, 10.78], [4.971, 6.805, 11.629], [8.178, 8.204, 5.833], [7.298, 8.802, 10.884], [1.36, 10.481, 8.038], [1.685, 6.778, 5.639], [2.969, 1.704, 10.295], [6.626, 9.268, 9.48], [1.52, 8.255, 13.372], [8.206, 0.493, 6.123], [6.148, 6.028, 7.57], [6.841, 1.654, 14.406], [6.993, 0.261, 7.218], [3.659, 7.428, 12.31], [1.494, 9.806, 12.84], [1.627, 2.932, 8.167], [8.802, 3.104, 6.646], [8.794, 8.148, 10.967], [5.395, 8.51, 7.151], [6.852, 3.969, 9.072], [9.848, 6.47, 14.683], [4.715, 6.313, 10.094], [9.749, 0.4, 6.637], [2.838, 5.842, 6.293], [2.375, 3.044, 9.624], [8.852, 5.228, 10.661], [7.737, 7.86, 13.703], [6.639, 9.308, 7.886], [1.596, 1.596, 5.947], [2.474, 6.94, 13.307], [2.412, 4.269, 6.007], [6.227, 7.806, 11.524], [7.24, 1.617, 10.199], [9.667, 7.594, 5.644], [8.064, 9.692, 5.128], [3.424, 5.655, 9.346], [0.899, 9.18, 8.888], [7.376, 5.182, 8.138], [8.321, 5.938, 9.26], [9.003, 3.624, 10.364], [3.629, 4.05, 9.363], [4.445, 6.543, 22.06], [4.115, 8.292, 23.871], [2.966, 10.043, 23.446], [6.923, 4.793, 23.825], [3.026, 9.096, 16.177], [9.368, 8.296, 23.869], [6.966, 10.046, 21.866], [7.992, 5.392, 12.025], [0.302, 1.293, 22.339], [6.096, 6.39, 17.955], [5.559, 4.792, 22.347], [0.799, 4.855, 16.442], [2.969, 3.042, 23.443], [1.671, 4.798, 23.822], [2.694, 3.342, 14.962], [6.972, 6.537, 21.864], [5.655, 2.794, 14.778], [6.887, 9.88, 19.564], [4.442, 3.043, 22.052], [4.441, 10.046, 22.061], [9.693, 6.546, 22.056], [1.67, 1.293, 23.812], [9.367, 4.798, 23.872], [1.977, 9.891, 19.824], [8.72, 7.6, 16.676], [8.222, 6.543, 23.449], [5.557, 1.295, 22.35], [9.365, 1.289, 23.867], [8.22, 3.044, 23.454], [1.127, 8.5, 10.356], [1.717, 3.047, 21.859], [4.422, 4.887, 18.352], [6.925, 6.587, 19.799], [6.972, 3.043, 21.867], [6.02, 3.178, 18.031], [9.693, 3.047, 22.063], [0.39, 8.302, 20.132], [1.072, 9.976, 15.857], [9.686, 10.043, 22.05], [6.926, 8.293, 23.817], [10.186, 1.238, 18.448], [1.717, 10.04, 21.858], [1.721, 6.542, 21.859], [7.05, 3.19, 19.807], [9.855, 4.442, 18.81], [4.111, 1.297, 23.871], [4.636, 1.508, 18.105], [2.969, 6.542, 23.447], [3.42, 3.203, 17.782], [1.711, 3.166, 16.667], [1.866, 6.52, 19.716], [3.182, 5.13, 19.825], [0.69, 3.012, 18.464], [1.654, 0.236, 14.139], [0.308, 4.797, 22.344], [0.85, 7.819, 16.435], [1.674, 8.295, 23.816], [8.657, 10.29, 18.558], [0.462, 5.047, 20.298], [8.22, 10.042, 23.448], [6.923, 1.297, 23.826], [9.791, 8.433, 18.401], [0.754, 9.886, 18.054], [4.113, 4.789, 23.866], [0.306, 8.296, 22.341], [5.555, 8.294, 22.347], [9.767, 9.553, 15.085], [6.048, 1.305, 19.997], [5.762, 10.252, 17.845], [5.53, 5.8, 12.796], [10.411, 6.418, 18.265], [8.189, 4.947, 19.849], [5.036, 4.895, 16.284], [8.745, 4.804, 16.997], [5.706, 4.788, 20.119], [0.446, 0.921, 20.194], [2.564, 7.372, 16.31], [5.908, 6.376, 16.143], [7.089, 3.802, 16.204], [0.705, 1.374, 16.532], [8.184, 8.084, 19.531], [3.036, 6.406, 17.678], [9.982, 6.052, 16.412], [3.969, 2.276, 14.648], [1.765, 5.595, 12.746], [5.145, 0.607, 11.29], [6.272, 0.193, 14.719], [5.795, 8.298, 20.212], [5.074, 9.757, 15.959], [2.94, 8.215, 19.768], [9.001, 8.018, 14.913], [4.022, 1.136, 16.097], [3.278, 0.717, 19.17], [5.501, 7.892, 15.568], [7.172, 6.22, 13.303]]}, "structure_after_r2SCAN": {"cell_angstrom": [10.5, 10.5, 29.0], "elements": "O Si Si O O Si Si O O Si O O O O O O Si Si O O O O O Si O O O O O Si O O Si Si Si O O O O O Si O Si O O Si O Si O O O O O O Si Si Si O Si O Si O O O O O Si Si Si O O O O O Hf O O O O O Hf O Hf O Hf O O O O Hf O O O O O Hf O Hf Hf O Hf O O Hf Hf O O O O Hf O O Hf O O Hf Hf O Hf Hf O Hf Hf O O O Hf O O O O Hf O Hf O O Hf Hf O O O O O O O O O O Ge Ge Sc O O O Ge Ge O O O O Sc O Ge O O O Ge", "tags": "10001001011011011111001100001111101001110010110010011001110010110010011122221221212122121122222112222121121211221221121211111121211221122211111111111111111111111111111", "positions_angstrom": [[6.597, 5.507, 15.019], [0.858, 0.258, 6.515], [0.683, 7.931, 6.167], [0.767, 7.976, 7.797], [7.511, 2.229, 15.585], [5.648, 7.048, 6.422], [1.409, 3.101, 6.58], [2.081, 6.067, 10.227], [6.904, 7.275, 5.369], [3.482, 1.012, 11.644], [3.475, 1.936, 12.962], [8.52, 2.298, 8.042], [7.975, 2.62, 18.883], [7.323, 10.118, 11.862], [2.857, 6.079, 7.887], [2.632, 10.178, 11.954], [1.168, 5.225, 11.229], [6.574, 1.016, 11.624], [10.196, 5.809, 11.078], [9.903, 9.827, 9.368], [10.346, 3.455, 6.322], [1.143, 9.414, 5.633], [2.766, 6.649, 14.787], [10.047, 9.116, 10.809], [4.306, 6.373, 5.766], [8.108, 4.556, 6.821], [7.948, 8.412, 7.454], [8.141, 2.042, 5.569], [-0.09, 10.02, 12.094], [7.909, 2.811, 9.465], [6.843, 1.891, 12.952], [1.31, 3.675, 10.768], [4.856, 6.823, 11.576], [8.178, 8.204, 5.833], [7.2, 8.837, 10.909], [1.36, 10.481, 8.038], [1.685, 6.778, 5.639], [2.83, 1.655, 10.299], [6.613, 9.329, 9.476], [1.333, 8.224, 13.276], [8.206, 0.493, 6.123], [6.148, 6.028, 7.57], [6.46, 1.622, 14.51], [6.993, 0.261, 7.218], [3.552, 7.44, 12.29], [1.34, 9.805, 12.851], [1.627, 2.932, 8.167], [8.802, 3.104, 6.646], [8.708, 8.206, 10.996], [5.395, 8.51, 7.151], [6.852, 3.969, 9.072], [9.228, 6.457, 14.625], [4.607, 6.344, 10.048], [9.749, 0.4, 6.637], [2.838, 5.842, 6.293], [2.305, 3.027, 9.644], [8.755, 5.229, 10.714], [7.222, 7.842, 13.72], [6.639, 9.308, 7.886], [1.596, 1.596, 5.947], [2.34, 6.951, 13.251], [2.412, 4.269, 6.007], [6.092, 7.828, 11.439], [7.207, 1.66, 10.296], [9.667, 7.594, 5.644], [8.064, 9.692, 5.128], [3.34, 5.632, 9.352], [0.899, 9.18, 8.888], [7.376, 5.182, 8.138], [8.27, 5.947, 9.296], [8.953, 3.632, 10.402], [3.57, 4.032, 9.437], [3.638, 6.548, 22.065], [3.308, 8.297, 23.876], [2.159, 10.048, 23.45], [6.116, 4.798, 23.83], [2.531, 9.087, 16.254], [8.561, 8.301, 23.873], [6.159, 10.051, 21.871], [7.887, 5.389, 12.079], [-0.505, 1.298, 22.344], [5.495, 6.272, 17.905], [4.752, 4.797, 22.352], [0.384, 4.924, 16.238], [2.162, 3.047, 23.448], [0.864, 4.803, 23.826], [2.191, 3.228, 14.936], [6.165, 6.542, 21.869], [5.255, 2.763, 14.822], [6.159, 9.874, 19.606], [3.635, 3.048, 22.057], [3.634, 10.05, 22.066], [8.886, 6.551, 22.06], [0.863, 1.298, 23.816], [8.56, 4.803, 23.877], [1.204, 9.884, 19.82], [8.263, 7.703, 16.643], [7.415, 6.548, 23.453], [4.75, 1.3, 22.355], [8.558, 1.294, 23.872], [7.413, 3.049, 23.458], [1.081, 8.515, 10.366], [0.91, 3.052, 21.864], [3.724, 4.851, 18.298], [6.107, 6.584, 19.798], [6.165, 3.048, 21.872], [5.336, 3.161, 18.043], [8.886, 3.052, 22.068], [-0.396, 8.324, 20.175], [0.582, 9.945, 15.855], [8.88, 10.048, 22.055], [6.119, 8.298, 23.822], [9.477, 1.261, 18.374], [0.91, 10.045, 21.863], [0.914, 6.547, 21.864], [6.321, 3.2, 19.822], [9.102, 4.483, 18.814], [3.304, 1.302, 23.876], [3.96, 1.472, 18.136], [2.162, 6.547, 23.451], [2.736, 3.152, 17.75], [1.081, 3.155, 16.574], [1.138, 6.492, 19.731], [2.421, 5.079, 19.746], [-0.086, 3.08, 18.294], [1.388, 0.168, 14.203], [-0.499, 4.802, 22.349], [0.388, 7.718, 16.215], [0.866, 8.3, 23.82], [7.949, 10.301, 18.62], [-0.301, 5.05, 20.311], [7.413, 10.047, 23.452], [6.116, 1.302, 23.831], [9.024, 8.446, 18.465], [0.019, 9.831, 18.016], [3.306, 4.794, 23.871], [-0.501, 8.302, 22.345], [4.748, 8.299, 22.352], [9.343, 9.568, 14.946], [5.278, 1.313, 20.017], [5.111, 10.238, 17.892], [5.374, 5.735, 12.666], [9.904, 6.448, 18.233], [7.418, 4.972, 19.828], [4.423, 4.821, 16.228], [8.281, 4.878, 16.947], [4.933, 4.78, 20.122], [-0.312, 0.964, 20.138], [2.111, 7.356, 16.244], [5.301, 6.298, 16.072], [6.561, 3.782, 16.298], [0.14, 1.325, 16.504], [7.392, 8.056, 19.509], [2.511, 6.426, 17.641], [9.584, 6.107, 16.358], [3.555, 2.267, 14.669], [1.688, 5.57, 12.72], [5.023, 0.69, 11.318], [5.865, 0.167, 14.782], [5.017, 8.304, 20.211], [4.582, 9.744, 15.973], [2.159, 8.209, 19.784], [8.506, 8.068, 14.882], [3.571, 1.118, 16.093], [2.526, 0.655, 19.097], [5.085, 7.898, 15.648], [6.953, 6.125, 13.349]]}, "run_times": ["melt and quench of 2 cells with the learned potential PET-MAD, 64 runs (167 atoms): 2,068 to 11,118 s each on 4 vCPUs (AMD EPYC, Intel Xeon).", "r²SCAN relaxation, 128 runs (167 atoms): 99 to 1,210 s each on 16 vCPUs (AMD EPYC, Intel Xeon).", "HSE06 single point, 4 runs (167 atoms): 429 to 736 s each on 16 vCPUs (AMD EPYC)."]}